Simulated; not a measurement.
{"formula": "NaLuP2S6", "space_group": "P-1", "property": "effective masses", "method": {"name": "r²SCAN without spin–orbit coupling or phonons, as the bare bands' conductivity masses, averaged over each edge's carriers at 300 K", "program": "The DFT code and BoltzTraP2 26.3.1", "known_error": "In our tests against HSE06 with spin–orbit coupling, r²SCAN's mean masses were 8% off for the electrons of 12 semiconductors and 13% off for the holes of nine, which were mostly too light."}, "notes": ["A carrier's mass is the harmonic mean over directions.", "The distance to the next band is the least at one k-point, among the states within 0.1 eV of the edge.", "Coordinates of k are in the reciprocal axes of the conventional cell.", "The remaining notes are on the crystal's structure and ground state.", "The gap in r²SCAN is typically 20 to 30% too narrow, by our tests."], "structure": {"cell": {"a": 6.839, "b": 7.043, "c": 9.269, "alpha": 86.8, "beta": 87.64, "gamma": 88.15}, "sites": [["Na", "2i", 0.031, 0.1074, 0.228], ["Lu", "2i", 0.4644, 0.6165, 0.2387], ["P", "2i", 0.1537, 0.5358, 0.5217], ["P", "2i", 0.4335, 0.8924, 0.9354], ["S", "2i", 0.1634, 0.5259, 0.7405], ["S", "2i", 0.1996, 0.7968, 0.0565], ["S", "2i", 0.2048, 0.7919, 0.4236], ["S", "2i", 0.3302, 0.3339, 0.4325], ["S", "2i", 0.355, 0.3199, 0.0581], ["S", "2i", 0.3758, 0.0244, 0.7437]], "relaxed_in": "r²SCAN", "starting_structure": "a measured one from the Crystallography Open Database"}, "values": {"electron_mass_mₑ": 1.2, "electron_masses_by_direction_mₑ": {"at 42° from the normal to the ac plane": 0.63, "at 42° from c": 1.6, "at 3° from a": 2.6}, "electron_density_of_states_mass_mₑ": 1.4, "effective_density_of_conduction_states_at_300_K_per_cm3": 4.1e+19, "conduction_bottom_at": "zone-boundary point k = (0.5, 0, 0.5)", "distance_to_the_next_conduction_band_eV": 0.33, "hole_mass_mₑ": 2.1, "hole_masses_by_direction_mₑ": {"at 39° from the normal to the ab plane": 1.3, "at 42° from a": 1.9, "at 23° from the normal to the ac plane": 6.9}, "hole_density_of_states_mass_mₑ": 3.3, "effective_density_of_valence_states_at_300_K_per_cm3": 1.5e+20, "valence_top_at": "zone-boundary point k = (0.5, 0.5, 0)", "distance_to_the_next_valence_band_eV": 0.15}, "ground_state": {"method": "r²SCAN", "program": "dft", "energy_above_hull_meV_per_atom": 0, "magnetic_order": "none"}, "run_times": {"this_property": ["r²SCAN single point with band energies, 5 runs (20 atoms, 24 k-points): from 21 s (bands at 61 k-points) to 68 s (bands at 320 k-points) on 16 vCPUs, summing to 3.6 min.", "BoltzTraP2, band interpolation and Boltzmann transport (20 atoms, 6 bands, 575 irreducible k-points): 6 s on 4 vCPUs (AMD EPYC).", "Together these used 59 vCPU-minutes."]}}